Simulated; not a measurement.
{"formula": "Fr2PtH4", "space_group": "I4/mmm", "property": "band gap", "method": {"name": "HSE06, without phonons or spin–orbit coupling, but for the values that name the coupling", "program": "dft", "known_error": "In our tests on nine compounds of Pd, Pt or Ir without moments, none an oxide, fluoride or chloride, HSE06 missed the measured gap by 0.3 eV on average, either way."}, "notes": ["HSE06's band edges were sought on its k-mesh, at points where the ground state's bands lie at or near their edges, and where its own levels pointed to a narrower gap. So a place that symmetry doesn't fix is usually taken from those bands, and is only rough.", "The change that spin–orbit coupling makes to the gap is from HSE06 made self-consistent with it.", "Coordinates of k are in the reciprocal axes of the conventional cell.", "The remaining notes are on the crystal's structure and ground state.", "Nearly all the compounds of Fr from which the hull is built are copies of like elements' compounds, so a missing competing phase is likelier than usual."], "structure": {"cell": {"a": 6.221, "c": 8.878}, "sites": [["Fr", "4d", 0, 0.5, 0.25], ["Pt", "2a", 0, 0, 0], ["H", "8h", 0.1875, 0.1875, 0]], "relaxed_in": "r²SCAN+rVV10", "starting_structure": "a guess, made by putting other elements into another crystal's structure, with its cell estimated from like compounds, by learned potentials and a fit to DFT's volumes"}, "values": {"band_gap_eV": 3.2, "gap_type": "indirect", "valence_top_at": "zone-boundary point k = (0.5, 0.5, 0.5)", "conduction_bottom_at": "near k = (0, 0, 0.71)", "least_direct_gap_eV": 3.47, "least_direct_gap_at": "zone-boundary point k = (0, 0, 1)", "band_gap_with_spin_orbit_eV": 2.95, "least_direct_gap_with_spin_orbit_eV": 3.14}, "ground_state": {"method": "r²SCAN+rVV10", "program": "dft", "energy_above_hull_meV_per_atom": 6, "band_gap_eV": 2.44, "band_gap_with_spin_orbit_eV": 2.18, "magnetic_order": "none"}, "notes_on_the_results": {"notes": ["The remaining notes are on the crystal's structure and ground state.", "The crystal lies 6 meV per atom above another structure of this formula, one built by analogy with a form of Cs₂PtH₄, in space group P4_2/mnm."]}, "run_times": {"this_property": ["HSE06 single point with band energies, 2 runs (7 atoms): 11 s (3×3×3 k-mesh, bands at 3 k-points) and 15 s (75 k-points, bands at 6 k-points) on 16 vCPUs (Intel Xeon).", "HSE06+SOC single point with band energies (7 atoms, 3×3×3 k-mesh, bands at 3 k-points): 4.5 min on 32 vCPUs (Intel Xeon).", "Together these used 2.5 vCPU-hours."]}}